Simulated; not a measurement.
{"formula": "RbTl2MnI6", "space_group": "P1", "property": "orbital make-up of the electronic states", "method": {"name": "r²SCAN+U+rVV10 (U = 1.7 eV on Mn), with Löwdin's projections of the states", "program": "our DFT code", "known_error": "In our tests on eleven compounds of Cr to Ni, VASP's U, which acts on other orbitals than our DFT code's, gave the d states 1 to 9 points more of the valence edge, in one made the lowest empty state another band's, and moved the d states' centre up by up to 0.4 eV and the anion's p down by up to 0.6 in the five where those were compared, while another choice of orbitals often changes a share by 10 to 60% of itself."}, "notes": ["Our DFT code projects the states on free atoms' orbitals, made orthogonal by Löwdin's method, and our own script averages over energy, so counts and shares are approximate.", "A shell's centre is the mean energy of the middle 80% of its filled states, over all its element's atoms, and its marks are the means around their 10% and 90% points. Its count includes its share of the bonds, so a formally empty shell has one too.", "Energies are from the Fermi level, and states are counted down to −12 eV, or −17 for Rb 4p, Tl 6s, Tl 6p and I 5p. A shell may have gaps between its marks, so its centre is a mean and needn't be a level. Weight in a distant band can pull a mark far out, and the centre too.", "The U lowers the filled states of the shell that it acts on and raises the empty ones, so these figures depend on its size.", "Densities of states are of both spins, and are converged to about 5%, except beside narrow peaks and in dips. Those at the Fermi level are averaged over about 0.1 eV, so beside a steep edge they take in its tail.", "The empty d shell of Rb isn't projected on, though those of Ca, Sr and Ba are. So the other atoms' figures take in part of that weight, and can read up to about a fifth higher than they would beside one of those three.", "The rest of the states lies in shells that aren't named, such as most elements' outer s, or in no orbital, as between the atoms. Most metals' empty p shells aren't projected on, so their neighbours' counts and shares take in part of that weight.", "These states are calculated without spin–orbit coupling, which would split I 5p, Rb 4p and Tl 6p.", "The remaining notes are on the crystal's structure and ground state.", "r²SCAN+U+rVV10 can choose the wrong magnetic order, or give one to a crystal that really has none."], "caution": "The crystal's structure or ground state is in some doubt; see the notes after the results.", "values": {"filled_shells": {"Rb 4p": {"electrons_per_atom": 6.0, "centre_eV": -10.67, "lower_mark_eV": -10.8, "upper_mark_eV": -10.6}, "Tl 6s": {"electrons_per_atom": 1.8, "centre_eV": -4.77, "lower_mark_eV": -5.9, "upper_mark_eV": -0.8}, "Tl 6p": {"electrons_per_atom": 1.1, "centre_eV": null, "lower_mark_eV": null, "upper_mark_eV": -1.4}, "Mn 3d": {"electrons_per_atom": 5.2, "centre_eV": -4.21, "lower_mark_eV": -4.5, "upper_mark_eV": -2.2}, "I 5p": {"electrons_per_atom": 5.4, "centre_eV": -1.92, "lower_mark_eV": -3.7, "upper_mark_eV": -0.9}}, "states_at_the_fermi_level_per_eV_per_atom": 0.17, "mean_states_per_eV_per_atom_in_ranges_from_the_fermi_level": {"−1.5 to 0 eV": 0.87, "−0.3 to 0 eV": 0.27, "0 to 0.3 eV": 0.32, "0 to 1.5 eV": 0.067}, "shares_at_the_fermi_level_percent": {"I 5p": 68, "Tl 6s": 26, "Tl 6p": 3, "Mn 3d": 1, "the rest": 2}, "states_at_the_fermi_level_per_eV_per_atom_of_its_element": {"Tl 6s": 0.22, "Tl 6p": 0.022, "Mn 3d": 0.022, "I 5p": 0.19}}, "structure": {"cell": {"a": 7.529, "b": 7.694, "c": 8.147, "alpha": 72.73, "beta": 69.88, "gamma": 73.75}, "sites": [["Rb", "1a", 0, 0, 0], ["Tl", "1a", 0.2158, 0.1545, 0.3616], ["Tl", "1a", 0.5482, 0.5578, 0.9933], ["Mn", "1a", 0.1341, 0.5876, 0.6482], ["I", "1a", 0.0239, 0.495, 1.0309], ["I", "1a", 0.38, 0.815, 0.6407], ["I", "1a", 0.4547, 0.3767, 0.4486], ["I", "1a", 0.4965, 0.0034, 1.0286], ["I", "1a", 0.9112, 0.9005, 0.4794], ["I", "1a", 0.8777, 0.3774, 0.6449]], "relaxed_in": "r²SCAN+U+rVV10 (U = 1.7 eV on Mn)", "starting_structure": "a calculated one from the Alexandria database"}, "ground_state": {"method": "r²SCAN+U+rVV10", "program": "our DFT code", "energy_above_hull_meV_per_atom": 101, "magnetic_order": "ferromagnetic"}, "notes_on_the_results": {"notes": ["Part of Tl 6p lies far down, among the s bands, which pull its lower mark down to −12.4 eV, and can pull its centre too, which comes out at −4.24 eV, so neither is given as a value.", "Within 1.5 eV of the Fermi level the density of states, per eV and atom and averaged over about 0.1 eV, is highest (1.74) at −1.20 eV. Within 1.5 eV of the Fermi level it is lowest (0.000) at +1.45 eV.", "The remaining notes are on the crystal's structure and ground state.", "The crystal's relaxation moved far from the starting structure.", "The electrons with a U may settle in several states, and this is the lowest that a search found in this cell.", "The crystal comes out as a metal with its U, which suits insulators: a U favours moments, and an order of charges or orbitals that would open a gap can be missed.", "Spin–orbit coupling takes the ground state's density of states at the Fermi level from 0.17 to 0.24 per eV per atom."]}, "run_times": {"this_property": ["Our DFT code, r²SCAN+U+rVV10 single point with density of states (10 atoms, 5×5×5 k-mesh, 810-point k-mesh for the density of states, spin-polarised): 16 min on 16 vCPUs (Intel Xeon)."]}}